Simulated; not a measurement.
{"formula": "RuO4", "space_group": "C2/c", "property": "spin–orbit splittings at the band edges", "method": {"name": "r²SCAN with spin–orbit coupling", "program": "dft", "known_error": "In our tests on 11 semiconductors with no atom heavier than tellurium, r²SCAN's split-off energies were typically 5% under the measured ones (in Carrier and Wei, arXiv:cond-mat/0403409), while its gaps are usually too narrow, and its spin splittings have had only one test against measurement (Sakano et al., arXiv:1205.3005)."}, "notes": ["The bands, and so the gap, were made self-consistent with spin–orbit coupling, with no atom moved.", "The crystal has an inversion, which with time reversal keeps every level twofold, so no band's spins are split.", "Coordinates of k are in the reciprocal axes of the conventional cell.", "The remaining notes are on the crystal's structure and ground state.", "In a crystal of molecules, the gap in r²SCAN+rVV10 was typically 35 to 45% narrower than by G₀W₀ in our tests."], "values": {"r²SCAN_gap_without_the_coupling_eV": 2.62, "r²SCAN_gap_with_the_coupling_eV": 2.62, "valence_top_at": "near k = (0.46, 0, 0.14)", "conduction_bottom_at": "zone-boundary point k = (1, 0, 0)", "valence_spin_splitting_meV": 0, "valence_spin_splitting_coefficient_α_eV_Å": 0, "conduction_spin_splitting_meV": 0, "conduction_spin_splitting_coefficient_α_eV_Å": 0}, "structure": {"cell": {"a": 9.106, "b": 4.285, "c": 8.239, "beta": 116.62}, "sites": [["Ru", "4e", 0, 0.2444, 0.25], ["O", "8f", 0.1188, 0.0171, 0.4272], ["O", "8f", 0.1197, 0.4715, 0.1918]], "relaxed_in": "r²SCAN+rVV10", "starting_structure": "a calculated one from the Materials Project"}, "ground_state": {"method": "r²SCAN+rVV10", "program": "dft", "energy_above_hull_meV_per_atom": 89, "magnetic_order": "none"}, "notes_on_the_results": {"notes": ["Without the coupling, neither edge is a threefold level that lies clear of the other bands, so no split-off energy is given."]}, "run_times": {"this_property": ["r²SCAN single point, 2 runs (10 atoms): 3 s (64 k-points) and 8 s (288 k-points) on 4 vCPUs (AMD EPYC).", "r²SCAN single point with band energies, 3 runs (10 atoms, 64 k-points): from 4 s (bands at 38 k-points) to 9 s (bands at 131 k-points) on 4 vCPUs (AMD EPYC), summing to 17 s.", "r²SCAN+SOC single point with band energies (10 atoms, 64 k-points, with a search for the band edges): 2.4 min on 16 vCPUs (Intel Xeon).", "Together these used 41 vCPU-minutes."]}}